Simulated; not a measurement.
{"material": "amorphous SiO₂/largely crystalline HfO₂ with an oxide layer of 75% Sc and 25% Ti", "family": "dipole layers between amorphous silica and largely crystalline hafnia", "design": {"dopant": "Ti", "codopant": "Sc", "share": 75}, "added_cations_1e14_per_cm2": {"Sc": 5.44, "Ti": 1.81}, "method": "Learned potentials made this structure. NEP89 quenched the two films, and PET-MAD relaxed them, and then, with every mass set to 25 u, melted the middle of the stack at 5000 K, held it at 3200 K for 4.5 ps, cooled it to 1400 K in 9 ps and then to 100 K, and relaxed it. r²SCAN at 500 eV (PAW, Γ point, dipole correction) then relaxed it for up to 12 steps, towards 0.12 eV/Å. Atoms tagged 0 stayed where the potentials put them, and those tagged 2 moved as one body. The undoped stacks' and crystalline oxides' values were calculated beforehand in the DFT code, with the same PAW files. A threshold shift is the vacuum step of a blank, which is the same stack with a layer of HfO₂, less this stack's.", "check_against_measurements": "This method missed its check: for six elements, differences between mean shifts were 0.32 V off, where 0.25 was allowed and predicting no change gives 0.44. That supports a large change's direction, and not its size. The other quantities are unchecked. Measured with Sc alone, in other stacks: −0.05 V for a whole film of its oxide, with fixed charge taken out (Adachi et al., ECS Transactions 11(4), 157, 2007). Measured with Ti alone, in other stacks: about +0.25 V for 1 nm of its oxide (Maeng et al., Applied Physics Letters 96, 082905, 2010).", "limits": "There is no silicon channel, gate metal or fixed charge, and the layer was put at the interface by hand. The potentials have no explicit long-range electrostatics. PET-MAD's energies favour large dipoles more than r²SCAN's do, so it probably exaggerates differences between layers. The slab's free faces can set its gap. The melt's height is fixed by an assumed volume for each oxide, which the added thickness mostly repeats.", "note": "This is one small glass. Its step scatters from glass to glass by 0.6 to 1.2 V, depending on the layer, so only the mean of many is a prediction. A state's shares are as the DFT code divides it among the atoms, and another division would give other shares.", "zero_of_the_shifts": "The blank only adds HfO₂ to HfO₂, which should shift nothing, yet its vacuum step lies 0.26 ± 0.05 V from that of the stack with no layer, for an unknown cause. So the zero of these shifts is unsure by about that much, and those from the blank were mostly more negative than the measured ones. This layer's mean shift is negative from the blank and positive from the stack with no layer, so the calculation doesn't show which way it moves a threshold.", "threshold_shift_of_all_cells_V": {"mean": -0.134, "standard_error": 0.06, "cells": 128, "mean_from_the_stack_with_no_layer": 0.131}, "r2SCAN": {"vacuum_step_hafnia_less_silica_eV": -1.124, "slab_gap_eV": 3.692, "highest_filled_state_shares": {"O": 0.95, "Si": 0.0, "Hf": 0.04, "Sc": 0.0, "Ti": 0.0}, "lowest_empty_state_shares": {"O": 0.21, "Si": 0.0, "Hf": 0.04, "Sc": 0.04, "Ti": 0.71}, "threshold_shift_V": -0.377, "largest_force_left_eV_per_angstrom": 0.052, "dopants": {"Sc": {"effective_coordination_number": 4.72, "oxygen_bond_angstrom": 2.055, "share_of_its_oxygens_on_Si": 0.42, "share_of_its_oxygens_on_Hf": 0.5}, "Ti": {"effective_coordination_number": 4.14, "oxygen_bond_angstrom": 1.852, "share_of_its_oxygens_on_Si": 0.25, "share_of_its_oxygens_on_Hf": 0.38}}, "Si_O_Si_bridges": 42, "oxygens_on_one_Si": 12, "O_O_bonds": 0}, "structure_from_the_learned_potentials": {"cell_angstrom": [10.5, 10.5, 29.0], "elements": "O Si O O O O Si O O O Si O O O Si O O Si O Si O Si O O O Si O Si Si O Si Si O O O O Si O O O O O Si O O O O O Si Si Si Si O O O O O O O O Si O O Si Si Si O O Si O Si O O Hf O Hf Hf Hf Hf O Hf O Hf Hf O O Hf O Hf O Hf O Hf O O Hf O O O Hf O Hf O O O O O O O O O O Hf O O O O O O O O O O O Hf Hf Hf O Hf O O Hf O O O O Hf O Hf O Hf O O O O Sc Sc O O O O O Ti Ti O O Sc O Sc Sc O Sc O O O", "tags": "010100001001101001000101011101000010001111011110110101011011111010010011112211221221121212112222111112212221122121222111122212211112121112222121111111111111111111111", "positions_angstrom": [[2.121, 7.28, 5.336], [6.517, 8.761, 10.051], [10.264, 1.556, 8.071], [2.645, 2.739, 12.36], [2.691, 8.242, 7.826], [8.355, 8.876, 6.891], [4.831, 10.38, 6.22], [0.05, 10.174, 6.11], [5.687, 2.045, 10.894], [6.27, 8.581, 8.459], [0.687, 0.964, 6.848], [9.145, 1.038, 10.901], [1.475, 2.432, 9.948], [10.127, 7.461, 5.707], [1.169, 6.552, 14.134], [0.096, 8.623, 8.123], [5.405, 4.219, 6.486], [5.182, 5.948, 10.264], [1.073, 3.748, 7.676], [0.381, 2.865, 8.83], [3.674, 9.359, 5.642], [9.234, 2.646, 11.083], [3.021, 3.514, 5.813], [8.005, 9.129, 10.566], [0.8, 4.905, 5.352], [3.973, 5.907, 15.023], [9.281, 0.902, 14.676], [3.047, 1.475, 13.341], [0.868, 6.426, 5.92], [5.779, 4.717, 11.066], [1.425, 3.586, 6.101], [3.498, 0.993, 8.443], [4.831, 1.484, 5.746], [4.603, 10.494, 7.812], [7.886, 3.284, 11.645], [6.742, 6.724, 6.729], [9.913, 8.779, 6.661], [4.023, 2.496, 8.045], [3.526, 0.785, 10.03], [4.162, 7.008, 16.202], [7.786, 5.999, 13.548], [0.004, 3.003, 12.066], [6.857, 8.356, 6.973], [3.704, 6.368, 10.768], [1.304, 8.036, 14.765], [9.603, 3.419, 9.671], [6.124, 7.271, 10.748], [1.055, 6.288, 7.539], [2.106, 6.274, 11.087], [8.656, 5.487, 14.8], [1.317, 7.613, 8.429], [8.64, 10.191, 11.697], [0.813, 2.128, 5.698], [9.74, 9.482, 12.629], [2.126, 0.716, 7.59], [2.349, 5.558, 14.82], [4.245, 0.662, 12.597], [6.137, 9.443, 5.977], [4.752, 6.33, 13.714], [1.402, 7.243, 9.992], [4.776, 0.714, 11.079], [1.677, 4.742, 10.922], [8.04, 6.081, 16.157], [5.452, 5.758, 7.099], [6.274, 3.319, 11.72], [3.242, 7.932, 6.308], [4.287, 6.706, 6.493], [5.503, 9.82, 10.697], [4.372, 2.923, 6.502], [5.309, 5.519, 8.706], [1.474, 3.209, 11.382], [1.6, 6.691, 12.568], [4.273, 4.552, 19.842], [7.92, 5.869, 18.193], [2.563, 3.383, 21.643], [4.314, 4.797, 22.129], [4.473, 5.812, 18.099], [9.539, 3.188, 19.487], [4.313, 10.044, 22.142], [6.068, 5.909, 21.848], [6.041, 8.345, 19.62], [9.562, 3.38, 21.647], [0.813, 4.795, 22.129], [2.536, 8.454, 19.609], [2.724, 2.026, 17.58], [2.563, 0.657, 21.846], [9.551, 8.426, 19.596], [4.312, 8.671, 23.614], [0.744, 0.428, 18.103], [7.81, 3.422, 23.601], [2.592, 3.294, 16.072], [1.807, 0.5, 13.523], [9.564, 2.129, 23.23], [2.563, 8.631, 21.658], [4.31, 3.425, 23.599], [0.814, 10.043, 22.142], [7.619, 9.888, 16.305], [9.671, 7.074, 18.054], [9.364, 1.82, 17.389], [0.783, 5.933, 18.473], [7.763, 9.77, 19.983], [7.815, 4.795, 22.132], [0.813, 6.229, 23.659], [9.548, 9.881, 18.195], [4.314, 0.986, 23.659], [6.061, 3.385, 21.645], [6.061, 8.632, 21.659], [0.892, 4.531, 19.99], [7.85, 4.523, 19.931], [0.814, 0.985, 23.66], [0.816, 3.424, 23.599], [2.527, 9.912, 18.203], [2.564, 7.376, 23.238], [2.16, 7.34, 17.832], [7.819, 6.229, 23.662], [9.563, 0.652, 21.851], [6.066, 0.658, 21.848], [9.659, 4.556, 18.019], [2.541, 4.638, 17.825], [4.254, 9.759, 16.306], [0.805, 9.785, 19.987], [9.565, 5.907, 21.844], [9.562, 8.629, 21.657], [4.314, 6.23, 23.658], [6.082, 3.086, 19.439], [7.812, 10.043, 22.144], [6.064, 2.133, 23.229], [6.076, 1.747, 17.851], [2.629, 3.175, 19.459], [7.903, 1.989, 19.583], [0.79, 2.064, 19.37], [2.564, 2.134, 23.228], [4.304, 9.706, 20.037], [2.562, 5.909, 21.843], [4.278, 2.014, 19.672], [6.012, 9.692, 18.165], [7.709, 0.41, 18.155], [7.814, 0.984, 23.664], [9.565, 7.375, 23.238], [0.814, 8.67, 23.614], [6.065, 7.378, 23.24], [4.252, 7.195, 19.54], [7.809, 8.669, 23.615], [6.116, 4.566, 17.997], [7.424, 0.161, 12.659], [4.37, 0.495, 18.185], [6.102, 3.261, 15.065], [6.467, 8.742, 14.33], [6.501, 1.406, 15.037], [5.794, 3.4, 13.237], [7.811, 7.241, 19.749], [8.374, 3.81, 15.034], [9.541, 2.415, 15.645], [7.433, 0.023, 14.523], [0.71, 3.046, 15.561], [0.821, 7.23, 19.996], [6.384, 7.222, 13.089], [10.254, 5.823, 14.491], [2.511, 8.837, 16.369], [5.881, 8.64, 16.316], [4.425, 4.49, 15.771], [0.373, 9.97, 14.228], [6.151, 7.111, 17.852], [3.532, 2.171, 14.736], [1.014, 10.28, 16.2]]}, "structure_after_r2SCAN": {"cell_angstrom": [10.5, 10.5, 29.0], "elements": "O Si O O O O Si O O O Si O O O Si O O Si O Si O Si O O O Si O Si Si O Si Si O O O O Si O O O O O Si O O O O O Si Si Si Si O O O O O O O O Si O O Si Si Si O O Si O Si O O Hf O Hf Hf Hf Hf O Hf O Hf Hf O O Hf O Hf O Hf O Hf O O Hf O O O Hf O Hf O O O O O O O O O O Hf O O O O O O O O O O O Hf Hf Hf O Hf O O Hf O O O O Hf O Hf O Hf O O O O Sc Sc O O O O O Ti Ti O O Sc O Sc Sc O Sc O O O", "tags": "010100001001101001000101011101000010001111011110110101011011111010010011112211221221121212112222111112212221122121222111122212211112121112222121111111111111111111111", "positions_angstrom": [[2.121, 7.28, 5.336], [6.517, 8.776, 10.037], [10.264, 1.556, 8.071], [2.679, 2.756, 12.33], [2.691, 8.242, 7.826], [8.355, 8.876, 6.891], [4.831, 10.38, 6.22], [0.05, 10.174, 6.11], [5.708, 2.078, 10.886], [6.27, 8.581, 8.459], [0.687, 0.964, 6.848], [9.186, 1.044, 10.844], [1.48, 2.426, 9.937], [10.127, 7.461, 5.707], [1.178, 6.563, 14.072], [0.096, 8.623, 8.123], [5.405, 4.219, 6.486], [5.197, 5.945, 10.26], [1.073, 3.748, 7.676], [0.381, 2.865, 8.83], [3.674, 9.359, 5.642], [9.254, 2.647, 11.077], [3.021, 3.514, 5.813], [8.014, 9.137, 10.513], [0.8, 4.905, 5.352], [3.994, 5.933, 14.908], [9.316, 0.91, 14.566], [3.071, 1.48, 13.3], [0.868, 6.426, 5.92], [5.845, 4.742, 11.063], [1.425, 3.586, 6.101], [3.498, 0.993, 8.443], [4.831, 1.484, 5.746], [4.603, 10.494, 7.812], [7.913, 3.262, 11.678], [6.742, 6.724, 6.729], [9.913, 8.779, 6.661], [4.023, 2.496, 8.045], [3.545, 0.801, 10.031], [4.176, 7.063, 16.06], [7.843, 6.009, 13.41], [0.027, 2.989, 12.06], [6.857, 8.356, 6.973], [3.713, 6.344, 10.744], [1.304, 8.045, 14.699], [9.612, 3.433, 9.672], [6.121, 7.286, 10.726], [1.055, 6.288, 7.539], [2.117, 6.265, 11.056], [8.665, 5.506, 14.695], [1.317, 7.613, 8.429], [8.658, 10.203, 11.627], [0.813, 2.128, 5.698], [9.736, 9.474, 12.562], [2.126, 0.716, 7.59], [2.368, 5.571, 14.736], [4.292, 0.68, 12.584], [6.137, 9.443, 5.977], [4.779, 6.335, 13.596], [1.41, 7.246, 9.984], [4.809, 0.74, 11.064], [1.669, 4.741, 10.897], [8.009, 6.123, 16.021], [5.452, 5.758, 7.099], [6.301, 3.337, 11.738], [3.242, 7.932, 6.308], [4.287, 6.706, 6.493], [5.514, 9.834, 10.688], [4.372, 2.923, 6.502], [5.309, 5.519, 8.706], [1.49, 3.209, 11.367], [1.611, 6.715, 12.518], [4.309, 4.587, 19.694], [7.94, 5.906, 18.064], [2.586, 3.406, 21.493], [4.337, 4.82, 21.979], [4.5, 5.834, 17.957], [9.561, 3.222, 19.338], [4.336, 10.068, 21.993], [6.091, 5.932, 21.699], [6.056, 8.378, 19.474], [9.585, 3.402, 21.497], [0.836, 4.818, 21.979], [2.559, 8.476, 19.463], [2.711, 2.057, 17.467], [2.586, 0.68, 21.697], [9.568, 8.466, 19.447], [4.335, 8.694, 23.464], [0.788, 0.47, 17.981], [7.833, 3.445, 23.452], [2.6, 3.334, 15.967], [1.834, 0.491, 13.424], [9.587, 2.152, 23.081], [2.586, 8.654, 21.509], [4.333, 3.448, 23.45], [0.838, 10.066, 21.993], [7.667, 9.886, 16.183], [9.686, 7.122, 17.906], [9.388, 1.876, 17.26], [0.796, 5.979, 18.333], [7.783, 9.804, 19.839], [7.838, 4.818, 21.982], [0.836, 6.252, 23.51], [9.577, 9.939, 18.065], [4.337, 1.009, 23.509], [6.084, 3.408, 21.495], [6.084, 8.656, 21.509], [0.907, 4.568, 19.844], [7.866, 4.557, 19.784], [0.837, 1.008, 23.511], [0.839, 3.447, 23.45], [2.56, 9.939, 18.063], [2.587, 7.399, 23.088], [2.176, 7.371, 17.69], [7.842, 6.252, 23.513], [9.586, 0.675, 21.702], [6.089, 0.68, 21.699], [9.673, 4.602, 17.877], [2.559, 4.674, 17.701], [4.291, 9.81, 16.174], [0.835, 9.818, 19.839], [9.588, 5.93, 21.695], [9.585, 8.652, 21.508], [4.337, 6.253, 23.508], [6.106, 3.118, 19.296], [7.835, 10.066, 21.995], [6.087, 2.156, 23.08], [6.1, 1.791, 17.703], [2.645, 3.211, 19.326], [7.925, 2.022, 19.442], [0.805, 2.102, 19.244], [2.588, 2.157, 23.078], [4.33, 9.739, 19.885], [2.585, 5.932, 21.694], [4.3, 2.053, 19.528], [6.044, 9.729, 18.021], [7.738, 0.446, 18.019], [7.837, 1.007, 23.514], [9.588, 7.398, 23.088], [0.837, 8.694, 23.464], [6.088, 7.401, 23.09], [4.266, 7.229, 19.388], [7.832, 8.692, 23.466], [6.148, 4.58, 17.832], [7.44, 0.204, 12.566], [4.394, 0.523, 18.044], [6.161, 3.304, 15.077], [6.501, 8.759, 14.212], [6.576, 1.451, 14.972], [5.801, 3.446, 13.246], [7.83, 7.279, 19.608], [8.39, 3.841, 14.945], [9.568, 2.434, 15.515], [7.47, 0.056, 14.427], [0.735, 3.07, 15.43], [0.835, 7.262, 19.855], [6.421, 7.23, 12.996], [10.273, 5.83, 14.44], [2.552, 8.877, 16.238], [5.905, 8.664, 16.182], [4.45, 4.54, 15.688], [0.392, 9.974, 14.139], [6.163, 7.135, 17.722], [3.542, 2.162, 14.698], [1.04, 10.314, 16.08]]}, "run_times": ["melt and quench of 2 cells with the learned potential PET-MAD, 64 runs (165 atoms): 2,443 to 5,454 s each on 4 vCPUs (AMD EPYC, Intel Xeon).", "r²SCAN relaxation, 128 runs (165 atoms): 82 to 1,142 s each on 16 vCPUs (AMD EPYC, Intel Xeon).", "HSE06 single point, 4 runs (165 atoms): 401 to 666 s each on 16 vCPUs (AMD EPYC)."]}